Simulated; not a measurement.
{"formula": "Y6SnAs3S2", "space_group": "C2/m", "property": "Bader charges", "method": {"name": "r²SCAN, with Bader's analysis of the density", "program": "our DFT code", "known_error": "In our tests on over 100 crystals, our DFT code's and VASP's mean charges of an element differed by 0.01 e in the median, and by about 0.3 e at most, in perchlorates, where our DFT code's match a calculation with all the electrons."}, "notes": ["Sites are numbered by element in the order of the structure's list, and are given only where an element's atoms differ by 0.05 e or more.", "A Bader charge is not an oxidation state: in a salt it's usually smaller, and in an alloy it also counts how the atoms share the space.", "Our own script averages the atoms' charges, and gives any maximum of the density on a bond between two like atoms of a non-metal or metalloid to those atoms.", "Electrons between the atoms, as in an electride, count as an atom's unless the density has a maximum there.", "The values leave out spin–orbit coupling."], "structure": {"cell": {"a": 17.901, "b": 4.088, "c": 8.259, "beta": 103.24}, "sites": [["Y", "4i", 0.1669, 0, 0.5854], ["Y", "4i", 0.1708, 0, 0.0839], ["Y", "4i", 0.4986, 0, 0.738], ["Sn", "2a", 0, 0, 0], ["As", "2c", 0, 0, 0.5], ["As", "4i", 0.333, 0, 0.1701], ["S", "4i", 0.3296, 0, 0.6594]], "relaxed_in": "r²SCAN", "starting_structure": "a calculated one from the Alexandria database"}, "values": {"mean_charges_e": {"Y": 1.78, "Sn": -1.85, "As": -1.9, "S": -1.57}, "charges_of_unlike_sites_e": {"Y1": 1.85, "Y2": 1.78, "Y3": 1.71}, "mean_basin_volumes_Å3": {"Y": 15.9, "Sn": 38.7, "As": 33.4, "S": 29.9}}, "ground_state": {"method": "r²SCAN", "program": "our DFT code", "energy_above_hull_meV_per_atom": 44, "magnetic_order": "none"}, "run_times": {"this_property": ["Our DFT code, r²SCAN single point with Bader charges (12 atoms, 288 k-points): 13 s on 16 vCPUs (AMD EPYC)."]}}